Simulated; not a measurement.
{"formula": "Ba3CoO5", "space_group": "I4/mcm", "property": "magnetic ground state among collinear orders", "method": {"name": "r²SCAN+U (U = 2.3 eV on Co)", "program": "dft", "known_error": "On oxides and halides with a U in our tests, it told rightly whether a magnet has a net moment or is an antiferromagnet in 158 of 184, missed measured ordered moments by 0.3 μB on average, and gave an order to 10 of 11 that really have none. Its competing phases and elements may have used one too. Put on one zero, their energies agreed within 0.13 meV per atom in nine of ten, but about one magnetic run in fifty ended in another state."}, "notes": ["The moments are spins alone, and a site's is that within a sphere whose radius is about 0.4 of its atom's shortest bond.", "A label such as O2 counts that element's sites, in the structure's order.", "In our tests on oxides, the gap in r²SCAN with a U missed measured ones by 0.5 eV on average, and was about as often too wide as too narrow."], "caution": "Some of these results are doubtful; see the notes after them.", "values": {"magnetic_order": "antiferromagnetic", "kind_of_order_is_decided_in_this_method": true, "net_moment_μB_per_formula_unit": 0.0, "site_moments_μB": {"Co": [2.95, -2.95], "O2": [0.37, -0.37]}, "list_of_orders": [{"order": "the ground state's order (spins opposed in none of the Co–Co pairs at 5.15 Å and all at 5.83 Å)", "energy_meV_per_magnetic_atom": -1.2}, {"order": "parallel spins", "energy_meV_per_magnetic_atom": 0}, {"order": "spins opposed in half of the Co–Co pairs at 5.15 Å and half at 5.83 Å", "energy_meV_per_magnetic_atom": 0.7}, {"order": "spins opposed in half of the Co–Co pairs at 5.15 Å and all at 5.83 Å", "energy_meV_per_magnetic_atom": 0.7}, {"order": "spins opposed in all of the Co–Co pairs at 5.15 Å and none at 5.83 Å", "energy_meV_per_magnetic_atom": 1.5}]}, "structure": {"cell": {"a": 7.282, "c": 11.655}, "sites": [["Ba", "4a", 0, 0, 0.25], ["Ba", "8h", 0.1763, 0.6763, 0], ["Co", "4b", 0, 0.5, 0.25], ["O", "4c", 0, 0, 0], ["O", "16l", 0.1382, 0.6382, 0.3434]], "relaxed_in": "r²SCAN+U (U = 2.3 eV on Co)", "starting_structure": "a calculated one from the Materials Project"}, "ground_state": {"method": "r²SCAN+U", "program": "dft", "energy_above_hull_meV_per_atom": 0}, "notes_on_the_results": {"notes": ["By their coarse meshes of k-points, the list's energies can be several meV off.", "Spins are parallel out to 5.15 Å, and opposed in all of the Co–Co pairs at 5.83 Å and in none at 7.28 Å. The spins form alternating (001) layers, 5.8 Å apart.", "This is the lowest state found from eight collinear starts. The list's distances and energies, per Co, are from rougher runs with fewer k-points, on the structure relaxed from parallel spins. With the full k-points, and relaxed only where that promised a gain, this state lies 1.2 meV per Co below parallel spins. Relaxing this order promised next to no gain, so its structure is the one to which the parallel start relaxed. The list leaves out further states, from +0.8 up."]}}